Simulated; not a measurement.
{"formula": "Ag2Hg2US6", "space_group": "C2/m", "property": "orbital make-up of the electronic states", "method": {"name": "r²SCAN+rVV10, with Löwdin's projections of the states", "program": "our DFT code", "known_error": "In our tests on 61 crystals, our DFT code and VASP agreed within 0.05 eV on a centre and 1 point on a share nine times in ten, but another choice of orbitals often changes a share by 10 to 60% of itself, and typically moves a centre by 0.1 eV, or by 0.3 for an early metal's d and 0.7 for a metal's p."}, "notes": ["Our DFT code projects the states on free atoms' orbitals, made orthogonal by Löwdin's method, and our own script averages over energy, so counts and shares are approximate.", "A shell's centre is the mean energy of the middle 80% of its filled states, over all its element's atoms, and its marks are the means around their 10% and 90% points. Its count includes its share of the bonds, so a formally empty shell has one too.", "In reality the 5f states of U are much changed by spin–orbit coupling and by correlation, which are left out, so their figures are only a rough guide.", "The shares of the highest filled and the lowest empty state are means over any states that are degenerate with them. Those within 0.3 eV can differ, since a flatter band nearby can outweigh that state.", "The rest of the states lies in shells that aren't named, such as most elements' outer s, or in no orbital, as between the atoms. Most metals' empty p shells aren't projected on, so their neighbours' counts and shares take in part of that weight.", "The d shell of U is wide enough to take in part of the neighbours' states, so its weight in the filled states can be too high.", "These states are calculated without spin–orbit coupling, which would split Hg 5d.", "The remaining notes are on the crystal's structure and ground state.", "r²SCAN+rVV10 puts Cu's and Ag's filled d levels too high, so such a compound's gap is typically 0.6 to 1.1 eV too narrow, and can close.", "With spin–orbit coupling a gap in r²SCAN+rVV10 is usually too narrow, so it needn't be nearer the real one than the gap without."], "caution": "The crystal's structure or ground state is in some doubt; see the notes after the results.", "values": {"filled_shells": {"Ag 4d": {"electrons_per_atom": 9.8, "centre_eV": -3.78, "lower_mark_eV": -4.8, "upper_mark_eV": -2.0}, "Hg 5d": {"electrons_per_atom": 9.9, "centre_eV": -7.26, "lower_mark_eV": -7.8, "upper_mark_eV": -6.1}, "U 6d": {"electrons_per_atom": 2.8, "centre_eV": null, "lower_mark_eV": null, "upper_mark_eV": -2.0}, "U 5f": {"electrons_per_atom": 2.8, "centre_eV": -1.82, "lower_mark_eV": -3.4, "upper_mark_eV": -0.6}, "S 3p": {"electrons_per_atom": 4.6, "centre_eV": -3.08, "lower_mark_eV": -5.7, "upper_mark_eV": -1.2}}, "shares_within_0.3_eV_of_the_valence_band_top_percent": {"S 3p": 62, "Ag 4d": 19, "U 5f": 10, "U 6d": 4, "Hg 5d": 1, "the rest": 3}, "shares_within_0.3_eV_of_the_conduction_band_bottom_percent": {"U 5f": 95, "S 3p": 2, "the rest": 3}, "shares_of_the_highest_filled_state_percent": {"S 3p": 72, "Ag 4d": 21, "U 6d": 5, "Hg 5d": 1, "the rest": 1}, "shares_of_the_lowest_empty_state_percent": {"U 5f": 97, "S 3p": 1, "Ag 4d": 1, "the rest": 1}}, "structure": {"cell": {"a": 6.947, "b": 11.141, "c": 6.749, "beta": 102.51}, "sites": [["Ag", "4g", 0, 0.3183, 0], ["Hg", "4h", 0, 0.1564, 0.5], ["U", "2a", 0, 0, 0], ["S", "4i", 0.2817, 0, 0.8254], ["S", "8j", 0.1973, 0.1628, 0.2517]], "relaxed_in": "r²SCAN+rVV10", "starting_structure": "a calculated one from the Alexandria database"}, "ground_state": {"method": "r²SCAN+rVV10", "program": "our DFT code", "energy_above_hull_meV_per_atom": 93, "magnetic_order": "none"}, "notes_on_the_results": {"notes": ["Part of U 6d lies far down, among the s bands, which pull its lower mark down to −13.3 eV, and can pull its centre too, which comes out at −5.68 eV, so neither is given as a value.", "Energies are from the valence-band top, and states are counted down to −12 eV, or −17 for Hg 5d, U 6d and S 3p. A shell may have gaps between its marks, so its centre is a mean and needn't be a level. Weight in a distant band can pull a mark far out, and the centre too.", "The remaining notes are on the crystal's structure and ground state.", "The crystal's relaxation moved far from the starting structure.", "Spin–orbit coupling takes the ground state's density of states at the Fermi level from 0.00 to 0.39 per eV per atom."]}, "run_times": {"this_property": ["Our DFT code, r²SCAN+rVV10 single point with density of states (11 atoms, 5×5×5 k-mesh, 900-point k-mesh for the density of states): 22 s on 16 vCPUs (AMD EPYC)."]}}